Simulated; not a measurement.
{"formula": "MgFe2Rh4Al", "space_group": "P4/mmm", "property": "Bader charges", "method": {"name": "r²SCAN, with Bader's analysis of the density", "program": "our DFT code", "known_error": "In our tests on over 100 crystals, our DFT code's and VASP's mean charges of an element differed by 0.01 e in the median, and by about 0.3 e at most, in perchlorates, where our DFT code's match a calculation with all the electrons."}, "notes": ["Sites are numbered by element in the order of the structure's list, and are given only where an element's atoms differ by 0.05 e or more.", "A Bader charge is not an oxidation state: in a salt it's usually smaller, and in an alloy it also counts how the atoms share the space.", "Our own script averages the atoms' charges, and gives any maximum of the density on a bond between two like atoms of a non-metal or metalloid to those atoms.", "Electrons between the atoms, as in an electride, count as an atom's unless the density has a maximum there.", "The remaining notes are on the crystal's structure and ground state.", "r²SCAN can give a metal moments that are too large, or that the real one lacks, and can choose the wrong order."], "values": {"mean_charges_e": {"Mg": 1.6, "Fe": 0.66, "Rh": -1.22, "Al": 1.97}, "charges_of_unlike_sites_e": {"Fe1": 0.71, "Fe2": 0.61}, "mean_basin_volumes_Å3": {"Mg": 4.8, "Fe": 10.6, "Rh": 19.3, "Al": 5.5}}, "structure": {"cell": {"a": 4.245, "c": 6.023}, "sites": [["Mg", "1a", 0, 0, 0], ["Fe", "1b", 0, 0, 0.5], ["Fe", "1c", 0.5, 0.5, 0], ["Rh", "4i", 0, 0.5, 0.256], ["Al", "1d", 0.5, 0.5, 0.5]], "relaxed_in": "r²SCAN", "starting_structure": "a calculated one from the Open Quantum Materials Database"}, "ground_state": {"method": "r²SCAN", "program": "our DFT code", "energy_above_hull_meV_per_atom": 0, "magnetic_order": "ferromagnetic"}, "run_times": {"this_property": ["Our DFT code, r²SCAN single point with Bader charges (8 atoms, 768 k-points, spin-polarised): 64 s on 4 vCPUs (AMD EPYC)."]}}